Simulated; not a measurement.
{"formula": "Sr2AuIn2", "space_group": "C2/m", "property": "plasma frequency and Fermi velocity", "method": {"name": "r²SCAN", "program": "The DFT code and BoltzTraP2 26.3.1", "known_error": "In our tests on 28 metals, its plasma frequencies missed the measured ones by 13% in the median and were mostly too high, most of all in the magnets Fe and FeSn, at 1.7 and 2.6 times the measured."}, "notes": ["BoltzTraP2 interpolated the bands from 1667 irreducible k-points. The sums over the Fermi surface are at 300 K, without spin–orbit coupling. The plasma frequency is Drude's, unscreened. All electrons are taken to have one mean free path λ, which isn't calculated. Correlations that make electrons heavier are left out."], "structure": {"cell": {"a": 11.538, "b": 4.882, "c": 12.043, "beta": 116.8}, "sites": [["Sr", "4i", 0.0071, 0, 0.3332], ["Sr", "4i", 0.1937, 0, 0.1174], ["Au", "4i", 0.2795, 0, 0.6598], ["In", "4i", 0.3439, 0, 0.4431], ["In", "4i", 0.4861, 0, 0.1149]], "relaxed_in": "r²SCAN", "starting_structure": "a calculated one from the Alexandria database"}, "values": {"plasma_frequency_eV": 2.71, "rms_fermi_velocity_1e5_m_per_s": 3.76, "resistivity_times_mean_free_path_1e-16_ohm_m2": 28.4, "lowest_plasma_frequency_eV": 1.72, "highest_plasma_frequency_eV": 3.68, "resistivity_times_mean_free_path_along_best_axis_1e-16_ohm_m2": 17.1, "resistivity_times_mean_free_path_along_worst_axis_1e-16_ohm_m2": 54.7}, "ground_state": {"method": "r²SCAN", "program": "dft", "energy_above_hull_meV_per_atom": 68, "magnetic_order": "none"}, "notes_on_the_results": {"notes": ["The plasma frequency is 3.68 eV along b, 2.34 at 7° from [101] and 1.72 at 10° from [10−1], with a root mean square of 2.71. On their own k-mesh, these sums have 0.60 states per eV and atom at the Fermi level.", "The resistivity times λ is 17.1 × 10⁻¹⁶ Ω m² along b, 34.8 at 12° from the normal to the ab plane and 54.7 at 12° from a, with a harmonic mean of 28.4."]}, "run_times": {"this_property": ["r²SCAN single point with band energies, 7 runs (10 atoms, 192 k-points): from 18 s (bands at 82 k-points) to 91 s (bands at 1,667 k-points) on 16 vCPUs, summing to 4.5 min.", "BoltzTraP2, band interpolation and Boltzmann transport, 4 runs (10 atoms, 7 bands): from 2 s (82 irreducible k-points) to 10 s (1,667 irreducible k-points) on 4 vCPUs (AMD EPYC), summing to 20 s.", "Together these used 73 vCPU-minutes."]}}